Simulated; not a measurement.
{"fragment": "Co", "formula": "Co", "covered_by": "Si*, 20 in the cell, or 12.8 a nm²", "face": "CoSi(100)", "about": "Part of a network of reactions for the thermal atomic layer deposition of CoSi on itself. The slab was cut from the crystal at rev-vdW-DF2's lattice (a = 4.419 Å), and is 7.5 Å thick, with its lowest 50% of atoms held and Co and Si outermost. In rev-vdW-DF2 it had the lowest surface energy, by only 1 to 3%, of 29 endings of 6 low-index faces that aren't polar, each in its smallest cell, at chemical potentials midway between those of the film's equilibria with its two neighbouring solids. In rev-vdW-DF2's tests of this slab with Cl, CO and an adatom, a finer k-mesh than the energies' moved an energy of adsorption by up to 0.008 eV (0.5%), a wider cell (where the site was the same) by 0.005 eV (0.3%), and more held layers by 0.01 eV (0.7%), where the percentages are of those energies' mean size. The clean slab has no moment in rev-vdW-DF2, but r²SCAN+rVV10 has a magnetic state that is 20 meV an atom lower, which isn't used.", "method": "Plane-wave PAW DFT in our DFT code. rev-vdW-DF2 made the structures and vibrations, from starts that learned potentials proposed, and r²SCAN+rVV10, optB88-vdW and RPBE are single points on those structures. optB88-vdW is close kin to rev-vdW-DF2, so their agreement shows little. RPBE has no dispersion, so it binds large fragments too weakly, to the slab and to each other. A star marks what is adsorbed. Energies are electronic, with no zero-point energy unless they say so. PET-MAD ran with D3 dispersion. The slab is Co64Si64, with its lowest 64 atoms held, in a cell of 1.56 nm² by 22.5 Å, with a dipole correction. Its k-mesh is 2×2 shifted for structures and 2×2 shifted for energies, which are extrapolated from a Gaussian smearing of 0.2 eV. Each energy had a search for lower electronic states. rev-vdW-DF2's also tested for a magnet, and the other methods have spin only where it found one. In a bond or a structure the slab's atoms are marked (s) and the layer's (l), and z is from the slab's highest atom under the layer alone. Atoms count as bonded within 1.22 times the sum of their covalent radii plus 0.1 Å, and hollows of different stacking aren't told apart. Wavenumbers are with the slab held still, so by the reduced mass the stretch of a bond to one of its atoms is too low, by up to about half where that atom is much the lighter. The layer is held still too, so the stretch of a heavy atom's bond to one of its light atoms can be several times too low. The layer serves as the surface. Its atoms stay near their places in the lowest arrangement found in which all touch the slab, and none of the slab's moves by over about 1.8 Å. Each energy is taken against that layer alone. Whatever the equation names is added to the whole layer. Whether such a layer would form, or last at a process's temperature, isn't tested here.", "the_layer_alone_in_rev-vdW-DF2": {"copies_by_their_bonds": {"Si to 1 Co and 1 Si": 10, "Si to 2 Co and 2 Si": 4, "Si to 1 Co and 2 Si": 2, "Si to 2 Co and 3 Si": 2, "Si to 1 Si": 2}, "contacts_of_bonding_length_between_copies": {"Si–Si": 28}}, "known_errors": ["Against 9 binding energies of H, O and small molecules on Ru, Rh and Ir, derived from measurements, the mean absolute error was 0.33 eV (29% of the mean size) in rev-vdW-DF2, 0.49 (43%) in r²SCAN+rVV10, 0.33 (29%) in optB88-vdW and 0.29 (25%) in RPBE. In rev-vdW-DF2, all of them were too strong. RPBE's error is mostly that of NH₃ and two alkanes, which it binds too weakly or not at all. In rev-vdW-DF2, 7 differences between them of over 0.2 eV (0.61 on average) were 25% off, and 100% had the right sign. So rev-vdW-DF2 missed our pass mark (0.2 eV and 25%, with differences under 50% off and 85% right in sign). Trends between faces are barely tested. No measured case had a halogen, a precursor or a large ligand, or was on Mo or a compound.", "That check is of clean faces. Among spectators only two values were checked, water's binding among O on Ru and CO's barrier to burning among O on Rh (with 0.44 of a layer, against the measured 0.5), and the mean absolute error was 0.18 eV (20% of the mean size) in rev-vdW-DF2, 0.33 (37%) in r²SCAN+rVV10, 0.18 (21%) in optB88-vdW and 0.27 (30%) in RPBE. These are too few for a pass.", "A lower arrangement may exist. A fragment that is no step's reactant has seldom had such a start.", "Of 161 random states and tops on covered faces, a search twice as long from another seed found one lower by over 0.1 eV for 29 (18%), by 1.12 eV at most, and only a higher one for 25. It found one for 1 of the 2 that had none.", "In 14 random cases with no spin in the narrower cells, VASP's r²SCAN+rVV10 gave the saddles' heights over their two ends within 0.008 eV of this program's on average (1.0% of their mean size), and 0.04 eV at worst."], "search": "The learned potential PET-MAD relaxed 32 starts. Another learned potential relaxed the lowest again, with more starts. DFT relaxed 4 of the proposed structures.", "reaction": "Co(solid) → Co*", "its_energy_eV": {"covered": {"rev-vdW-DF2": -0.25, "r²SCAN+rVV10": 0.02, "optB88-vdW": -0.16, "RPBE": -0.32, "range": "0.34 eV, 181% of their mean size (0.27 eV without RPBE)", "signs": "too near zero to tell"}, "clean": {"rev-vdW-DF2": 1.12, "optB88-vdW": 1.08, "RPBE": 0.96}}, "rise_from_the_clean_face_eV": {"rev-vdW-DF2": -1.37, "r²SCAN+rVV10": -1.49, "optB88-vdW": -1.24, "RPBE": -1.28, "range": "0.25 eV, 19% of their mean size (0.25 eV without RPBE)", "signs": "agree"}, "in_rev-vdW-DF2": {"bonded": "Co to 6 Si", "bonded_on_the_clean_face": "Co to 3 Co and 2 Si", "bonds_to_the_slab_Å": {"Co1–Si(l)": [2.22, 2.27, 2.28, 2.36, 2.41], "Co1–Si(s)": [2.29]}, "bader_charge_e": -0.53, "work_function_eV": {"the_layer_alone": 4.61, "with_it": 4.69}, "wavenumbers_cm-1": "201 212 254", "structure_Å": "Co1 0.00 0.00 2.03; Si(s) 0.27 0.58 -0.16; Si(l) 1.99 1.23 1.45; Si(l) -1.26 1.88 1.89; Si(l) -0.33 -2.29 1.58; Si(l) 1.87 -1.29 1.83; Si(l) -1.99 -0.58 1.22"}, "notes": ["The solid metal has r²SCAN+rVV10's own change with spin, which is larger than rev-vdW-DF2's. So no energy against it is given in that method where the surface takes rev-vdW-DF2's.", "Some of the clean face's values are from a cell of another width."], "notes_on_the_results": {"doubts": ["Co* moves an atom of the slab or the layer by 0.87 Å, so it doesn't simply lie on the face as that was cut.", "Co* on the clean face has a moment, but r²SCAN+rVV10 would make the whole slab a magnet. So that method ran without spin, and its energy includes rev-vdW-DF2's change with spin, of -0.08 eV."]}, "run_times": ["a search for a fragment's layers with the learned potential PET-MAD (160 atoms): 7,965 s on 16 vCPUs (AMD EPYC).", "anneals by molecular dynamics, and relaxations with a learned potential, and not DFT (148 atoms): 40 s on one shared H100.", "relaxations with a learned potential, and not DFT, 2 runs (148 to 149 atoms): 2 to 9 s each on one shared H100.", "rev-vdW-DF2 relaxation of a slab in our DFT code, 7 runs (148 to 149 atoms): 66 to 1,551 s each on 16 vCPUs (AMD EPYC, Intel Xeon).", "rev-vdW-DF2 single point on a slab in our DFT code, with a search for lower electronic states, 3 runs (148 to 149 atoms): 71 to 1,193 s each on 16 vCPUs (AMD EPYC, Intel Xeon).", "a search for a fragment's poses with the learned potential PET-MAD (149 atoms): 317 s on 16 vCPUs (Intel Xeon).", "r²SCAN+rVV10 single point on a slab in our DFT code, with a search for lower electronic states, 2 runs (148 to 149 atoms): 719 to 846 s each on 16 vCPUs (Intel Xeon).", "optB88-vdW single point on a slab in our DFT code, with a search for lower electronic states, 2 runs (148 to 149 atoms): 57 to 108 s each on 16 vCPUs (AMD EPYC, Intel Xeon).", "RPBE single point on a slab in our DFT code, with a search for lower electronic states, 2 runs (148 to 149 atoms): 53 to 57 s each on 16 vCPUs (AMD EPYC).", "rev-vdW-DF2 force constants of an adsorbate by finite differences in our DFT code (149 atoms): 409 s on 16 vCPUs (Intel Xeon)."]}